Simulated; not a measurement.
{"formula": "Ba4Pd3In", "space_group": "Pmm2", "property": "orbital make-up of the electronic states", "method": {"name": "r²SCAN, with Löwdin's projections of the states", "program": "our DFT code", "known_error": "In our tests on 61 crystals, our DFT code and VASP agreed within 0.05 eV on a centre and 1 point on a share nine times in ten, but another choice of orbitals often changes a share by 10 to 60% of itself, and typically moves a centre by 0.1 eV, or by 0.3 for an early metal's d and 0.7 for a metal's p."}, "notes": ["Our DFT code projects the states on free atoms' orbitals, made orthogonal by Löwdin's method, and our own script averages over energy, so counts and shares are approximate.", "A shell's centre is the mean energy of the middle 80% of its filled states, over all its element's atoms, and its marks are the means around their 10% and 90% points. Its count includes its share of the bonds, so a formally empty shell has one too.", "Energies are from the Fermi level, and states are counted down to −12 eV, or −17 for Ba 5p, In 5s and In 5p. A shell may have gaps between its marks, so its centre is a mean and needn't be a level. Weight in a distant band can pull a mark far out, and the centre too.", "Densities of states are of both spins, and are converged to about 5%, except beside narrow peaks and in dips. Those at the Fermi level are averaged over about 0.1 eV, so beside a steep edge they take in its tail.", "The rest of the states lies in shells that aren't named, such as most elements' outer s, or in no orbital, as between the atoms. Most metals' empty p shells aren't projected on, so their neighbours' counts and shares take in part of that weight.", "The empty d shell of Ba is projected on for the shares, and not for the counts.", "The d shell of Ba is wide enough to take in part of the neighbours' states, so its weight at the Fermi level can be too high.", "These states are calculated without spin–orbit coupling, which would split Ba 5p and In 5p."], "values": {"filled_shells": {"Ba 5p": {"electrons_per_atom": 6.0, "centre_eV": -14.06, "lower_mark_eV": -14.4, "upper_mark_eV": -13.8}, "Pd 4d": {"electrons_per_atom": 9.6, "centre_eV": -2.53, "lower_mark_eV": -3.1, "upper_mark_eV": -1.7}, "In 5s": {"electrons_per_atom": 1.6, "centre_eV": -5.32, "lower_mark_eV": -6.1, "upper_mark_eV": -1.9}, "In 5p": {"electrons_per_atom": 2.8, "centre_eV": -1.39, "lower_mark_eV": -5.3, "upper_mark_eV": -0.2}}, "states_at_the_fermi_level_per_eV_per_atom": 0.57, "mean_states_per_eV_per_atom_in_ranges_from_the_fermi_level": {"−1.5 to 0 eV": 0.51, "−0.3 to 0 eV": 0.59, "0 to 0.3 eV": 0.61, "0 to 1.5 eV": 0.85}, "shares_at_the_fermi_level_percent": {"Ba 5d": 48, "In 5p": 23, "Pd 4d": 8, "In 5s": 1, "the rest": 21}, "states_at_the_fermi_level_per_eV_per_atom_of_its_element": {"Ba 5d": 0.55, "Pd 4d": 0.12, "In 5s": 0.027, "In 5p": 1.07}}, "structure": {"cell": {"a": 4.56, "b": 4.94, "c": 11.883}, "sites": [["Ba", "1a", 0, 0, 0], ["Ba", "1b", 0, 0.5, 0.3066], ["Ba", "1c", 0.5, 0, 0.5125], ["Ba", "1d", 0.5, 0.5, 0.7703], ["Pd", "1a", 0, 0, 0.7049], ["Pd", "1b", 0, 0.5, 0.5776], ["Pd", "1c", 0.5, 0, 0.2015], ["In", "1d", 0.5, 0.5, 0.0938]], "relaxed_in": "r²SCAN", "starting_structure": "a calculated one from the Alexandria database"}, "ground_state": {"method": "r²SCAN", "program": "our DFT code", "energy_above_hull_meV_per_atom": 52, "magnetic_order": "none"}, "notes_on_the_results": {"notes": ["Within 1.5 eV of the Fermi level the density of states, per eV and atom and averaged over about 0.1 eV, is highest (1.30) at +1.15 eV. Within 1.5 eV of the Fermi level it is lowest (0.21) at −0.70 eV."]}, "run_times": {"this_property": ["Our DFT code, r²SCAN single point with density of states, 2 runs (8 atoms, 168 k-points, 1,170-point k-mesh for the density of states): 54 to 56 s each on 16 vCPUs (AMD EPYC).", "Of these, the runs added for the analysis of the shells (methods run: r²SCAN) used 14 vCPU-minutes.", "Of these, the runs added for the analysis of the Fermi level (methods run: r²SCAN) used 15 vCPU-minutes.", "A calculation may also rest on runs that weren't added for it."]}}